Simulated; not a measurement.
{"formula": "NiRhCm2O6", "space_group": "P2_1/c", "property": "plasma frequency and Fermi velocity", "method": {"name": "r²SCAN+U (U = 2.4 eV on Ni)", "program": "The DFT code and BoltzTraP2 26.3.1", "known_error": "In our tests on 28 metals, its plasma frequencies missed the measured ones by 13% in the median and were mostly too high, most of all in the magnets Fe and FeSn, at 1.7 and 2.6 times the measured."}, "notes": ["BoltzTraP2 interpolated the bands from 650 irreducible k-points. The sums over the Fermi surface are at 300 K, without spin–orbit coupling. The plasma frequency is Drude's, unscreened. All electrons are taken to have one mean free path λ, which isn't calculated. Correlations that make electrons heavier are left out.", "In reality an actinide's 5f bands are much changed by spin–orbit coupling and by correlation, which are left out, so these figures are only a rough guide wherever those bands reach the Fermi level.", "These figures depend on the U, and this method can leave a real Mott insulator metallic.", "These are the figures of the magnetic order that is given, and can change much with that order.", "The remaining notes are on the crystal's structure and ground state.", "Nearly all the compounds of Cm from which the hull is built are copies of like elements' compounds, so a missing competing phase is likelier than usual.", "The magnetic orders were compared without spin–orbit coupling, which is strong on Rh, and can change which is lowest.", "r²SCAN+U can choose the wrong magnetic order, or give one to a crystal that really has none."], "caution": "The crystal's structure or ground state is in some doubt; see the notes after the results.", "values": {"plasma_frequency_eV": 0.97, "rms_fermi_velocity_1e5_m_per_s": 0.94, "resistivity_times_mean_free_path_1e-16_ohm_m2": 54.2, "lowest_plasma_frequency_eV": 0.87, "highest_plasma_frequency_eV": 1.02, "resistivity_times_mean_free_path_along_best_axis_1e-16_ohm_m2": 46.5, "resistivity_times_mean_free_path_along_worst_axis_1e-16_ohm_m2": 67.2, "spin_polarisation_of_current_percent": 100}, "structure": {"cell": {"a": 5.383, "b": 5.718, "c": 9.372, "beta": 124.95}, "sites": [["Ni", "2a", 0, 0, 0], ["Rh", "2d", 0.5, 0, 0.5], ["Cm", "4e", 0.2294, 0.0709, 0.7492], ["O", "4e", 0.1407, 0.1947, 0.4478], ["O", "4e", 0.2599, 0.7016, 0.4463], ["O", "4e", 0.3585, 0.0318, 0.252]], "relaxed_in": "r²SCAN+U (U = 2.4 eV on Ni)", "starting_structure": "a guess, made by putting other elements into another crystal's structure, with its cell estimated from like compounds, by learned potentials and a fit to DFT's volumes"}, "ground_state": {"method": "r²SCAN+U", "program": "dft", "energy_above_hull_meV_per_atom": 0, "magnetic_order": "ferrimagnetic", "kind_of_order_is_decided_in_this_method": false}, "notes_on_the_results": {"notes": ["The plasma frequency is 1.02 eV at 8° from [10−1], 1.01 along b and 0.87 at 27° from the normal to the bc plane, with a root mean square of 0.97.", "The resistivity times λ is 46.5 × 10⁻¹⁶ Ω m² at 19° from a, 52.7 along b and 67.2 at 19° from the normal to the ab plane, with a harmonic mean of 54.2.", "The mean plasma frequency is 0.97 eV for the majority spin and 0.00 eV for the minority spin, which add in squares. In these sums the two spins have 0.48 and 0.00 states per eV and atom. With one relaxation time, the current's spin polarisation is 100%, in favour of the majority spin.", "The remaining notes are on the crystal's structure and ground state.", "The magnetic order is undecided, since the lowest states are too close to rank with confidence.", "The crystal comes out as a metal with its U, which suits insulators: a U favours moments, and an order of charges or orbitals that would open a gap can be missed."]}, "run_times": {"this_property": ["r²SCAN+U single point with band energies, 9 runs (20 atoms, 400 k-points, spin-polarised): from 2.9 min (bands at 217 k-points) to 6.0 min (bands at 248 k-points) on 16 vCPUs (Intel Xeon), summing to 36 min.", "BoltzTraP2, band interpolation and Boltzmann transport, 3 runs (20 atoms, 9 bands): from 4 s (95 irreducible k-points) to 4 s (650 irreducible k-points) on 4 vCPUs (AMD EPYC), summing to 12 s.", "Together these used 9.7 vCPU-hours."]}}